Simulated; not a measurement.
{"formula": "NbOBr3", "space_group": "P-42_1m", "property": "band gap", "method": {"name": "HSE06, without phonons or spin–orbit coupling, but for the values that name the coupling", "program": "dft", "known_error": "In our tests on 25 oxides of early transition metals to which it gave 2 to 4 eV, HSE06 missed the measured gap, mostly an edge of absorption, by 0.4 eV on average, and was usually too wide."}, "values": {"band_gap_eV": 2.97, "gap_type": "direct", "valence_top_at": "Γ", "conduction_bottom_at": "Γ", "least_direct_gap_eV": 2.97, "band_gap_with_spin_orbit_eV": 2.92}, "structure": {"cell": {"a": 11.576, "c": 3.884}, "sites": [["Nb", "4e", 0.1255, 0.6255, 0.204], ["O", "4e", 0.1153, 0.6153, 0.7458], ["Br", "4e", 0.3933, 0.8933, 0.7381], ["Br", "8f", 0.1058, 0.8346, 0.2532]], "relaxed_in": "r²SCAN+rVV10", "starting_structure": "a calculated one from the Materials Project"}, "ground_state": {"method": "r²SCAN+rVV10", "program": "dft", "energy_above_hull_meV_per_atom": 0, "band_gap_eV": 2.23, "magnetic_order": "none"}, "notes_on_the_results": {"notes": ["The gap with spin–orbit coupling is HSE06's, less the 0.05 eV that the coupling takes from the gap in r²SCAN on this structure."]}, "run_times": {"this_property": ["HSE06 single point with band energies (20 atoms, 20 k-points, bands at 4 k-points): 41 s on 16 vCPUs (AMD EPYC).", "r²SCAN single point, 2 runs (20 atoms): 10 s (16 k-points) and 28 s (80 k-points) on 4 vCPUs (AMD EPYC).", "r²SCAN single point with band energies (20 atoms, 16 k-points, bands at 39 k-points): 14 s on 16 vCPUs (AMD EPYC).", "r²SCAN single point with band energies (20 atoms, 16 k-points, bands at 3 k-points): 17 s on 4 vCPUs (AMD EPYC).", "r²SCAN+SOC single point with band energies (20 atoms, 16 k-points, with a search for the band edges over many further k-points): 1.9 min on 16 vCPUs (AMD EPYC).", "Together these used 49 vCPU-minutes.", "Of these, the runs added for a study of the band edges with spin–orbit coupling (methods run: r²SCAN, r²SCAN+SOC) used 38 vCPU-minutes.", "A calculation may also rest on runs that weren't added for it."]}}